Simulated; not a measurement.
{"formula": "NdNiP", "space_group": "P6_3/mmc", "property": "band gap", "method": {"name": "HSE06, without phonons or spin–orbit coupling", "program": "our DFT code", "known_error": "In our tests HSE06 closed several narrow gaps, of up to 0.3 eV, and an optical one of 0.75 eV. A zero can also be false where the real crystal has a lower symmetry."}, "notes": ["The remaining notes are on the crystal's structure and ground state.", "Nd is calculated as trivalent, with its 4f electrons held in the core, so their moment and levels are left out. Its PAW file is pslibrary's, regenerated with an added f projector that was set by agreement with VASP."], "values": {"band_gap_eV": 0.0}, "structure": {"cell": {"a": 3.947, "c": 16.257}, "sites": [["Nd", "2a", 0, 0, 0], ["Nd", "2b", 0, 0, 0.25], ["Ni", "4f", "1/3", "2/3", 0.1246], ["P", "4f", "1/3", "2/3", 0.6251]], "relaxed_in": "r²SCAN", "starting_structure": "a calculated one from the Materials Project"}, "ground_state": {"method": "r²SCAN", "program": "our DFT code", "energy_above_hull_meV_per_atom": 10, "band_gap_eV": 0.0, "magnetic_order_without_4f_moments": "none"}, "notes_on_the_results": {"notes": ["The remaining notes are on the crystal's structure and ground state.", "The crystal lies 10 meV per atom above another structure of this formula, in space group P6_3/mmc too but with its atoms arranged differently."]}, "run_times": {"this_property": ["Our DFT code, HSE06 single point with band energies (12 atoms, 98 k-points, bands at 3 k-points): 2.3 min on 16 vCPUs (AMD EPYC)."]}}